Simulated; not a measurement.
{"formula": "RbTl2CaCl5", "space_group": "Immm", "property": "refractive index and optical absorption", "method": {"name": "r²SCAN with spin–orbit coupling, by independent particles, with the shift that would give HSE06's gap without the coupling, and without excitons, local fields or phonons", "program": "dft", "known_error": "In our tests it missed 15 measured gaps of compounds of Tl, Pb or Bi by 0.4 eV on average, mostly too low, and eight refractive indices were 4% too high."}, "notes": ["Each transition is smeared by 0.1 eV, which limits how well an onset is placed.", "In our tests on five halides of Tl or Pb, HSE06's gap with the coupling was 0.4 to 1.0 eV narrower than the measured one.", "The remaining notes are on the crystal's structure and ground state.", "Without spin–orbit coupling, the gap in r²SCAN+rVV10 of a halide of Tl or Pb is typically about 10% too narrow.", "With spin–orbit coupling a gap in r²SCAN+rVV10 is usually too narrow, so it needn't be nearer the real one than the gap without."], "structure": {"cell": {"a": 5.167, "b": 7.39, "c": 15.28}, "sites": [["Rb", "2a", 0, 0, 0], ["Tl", "4j", 0.5, 0, 0.2906], ["Ca", "2c", 0.5, 0.5, 0], ["Cl", "2d", 0.5, 0, 0.5], ["Cl", "8l", 0, 0.2532, 0.3721]], "relaxed_in": "r²SCAN+rVV10", "starting_structure": "a calculated one from the Alexandria database"}, "values": {"refractive_index_at_long_wavelengths": 1.8, "electronic_permittivity": 3.25, "refractive_index_at_589_nm": 1.85, "refractive_index_at_589_nm_by_polarisation": {"along a": 1.83, "along b": 1.82, "along c": 1.89}, "birefringence_at_long_wavelengths": 0.062, "birefringence_at_589_nm": 0.069, "abbe_number": 24, "onset_of_direct_absorption_at_1_per_μm_eV": 4.6, "onset_above_band_gap_eV": 0.01, "onset_of_direct_absorption_at_10_per_μm_eV": 4.94, "direct_absorption_at_589_nm_per_μm": 0, "efficiency_of_an_ideal_solar_cell_0.5_μm_thick_by_direct_absorption_percent": 0.0}, "ground_state": {"method": "r²SCAN+rVV10", "program": "dft", "energy_above_hull_meV_per_atom": 66, "magnetic_order": "none"}, "notes_on_the_results": {"notes": ["Every transition is moved up by 0.51 eV, which without the coupling would make the least direct gap 4.97 eV, as in HSE06. The coupling narrows r²SCAN's least direct gap by 0.37 eV, to 4.09 eV, which the shift makes 4.60 eV. The band gap is taken as 4.60 eV too, since the change in r²SCAN's would leave the one in HSE06 at 4.64 eV, above that direct gap.", "Some polarisation reaches 1 per μm at 4.60 eV, and at 4.76 eV all of them do, a spread of 0.16 eV. By axis, it is first reached at 4.76 eV along a, 4.70 eV along b and 4.60 eV along c.", "Up to 12 eV, the mean ε₂, smoothed by 0.1 eV, has peaks of 2.7 at 5.3 eV, 4.2 at 6.3 eV, 4.3 at 7.6 eV and 2.6 at 10.4 eV.", "Without the coupling, by the same functional and shift, absorption would reach 1 per μm at 4.98 eV, which is 0.02 eV above its band gap of 4.96 eV; the spread between polarisations would be 0.30 eV; the index at 589 nm would be 1.83; the Abbe number would be 27.1; a film's efficiency would be 0.0%."]}, "run_times": {"this_property": ["r²SCAN single point, 2 runs (9 atoms): 8 s (45 k-points) and 13 s (135 k-points) on 4 vCPUs (Intel Xeon).", "r²SCAN single point with band energies, 3 runs (9 atoms, 45 k-points): from 10 s (bands at 10 k-points) to 23 s (bands at 61 k-points) on 4 vCPUs (Intel Xeon), summing to 44 s.", "HSE06 single point with band energies (9 atoms, 16 k-points, bands at 7 k-points): 17 s on 16 vCPUs (Intel Xeon).", "r²SCAN+SOC single point with band energies (9 atoms, 45 k-points, with a search for the band edges over many further k-points): 9 s on 16 vCPUs (Intel Xeon).", "r²SCAN+SOC single point with independent-particle optics (9 atoms, 135 k-points, 3,645-point k-mesh for the optics, 192 bands): 20 min on 16 vCPUs (Intel Xeon).", "r²SCAN single point with independent-particle optics (9 atoms, 135 k-points, 3,645-point k-mesh for the optics, 96 bands): 64 s on 16 vCPUs (Intel Xeon).", "r²SCAN single point with independent-particle optics (9 atoms, 72 k-points, 36-point k-mesh for the optics, 96 bands, k·p interpolation between the k-points): 52 s on 4 vCPUs (Intel Xeon).", "Together these used 6.0 vCPU-hours."]}}